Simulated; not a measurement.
{"formula": "SrMg4Ir", "space_group": "Pmma", "property": "optical response and colour of a metal", "method": {"name": "r²SCAN", "program": "dft", "known_error": "In our tests on 21 metals, its reflectance near 633 nm missed the measured one by 4 percentage points in the median, but by 19 to 28 in copper, TiN and AuAl₂, and in an earlier test by 38 in VN."}, "notes": ["The spectrum is that of independent particles, without local fields or spin–orbit coupling. The free electrons' damping isn't calculated, but taken as 0.1 eV. The transitions between bands are smeared by 0.1 eV, and their lifetimes, which would smooth peaks and dips, are left out.", "A reflectance is a flat surface's at normal incidence, and the colour is that of its mirror reflection in daylight. They and ε are means over polarisations. The film is free-standing and has that mean ε, and the sunlight is AM1.5G. The sphere is far smaller than the wavelength, and a value for a range is a mean over photon energy. The dip is the lowest clear local minimum from 390 to 750 nm, and its place is only rough.", "The lowest plasmon is taken as the first energy at which ε₁ rises through zero with an ε₂ under 2, or under 5 if that zero is sharp. The strongest peak of energy loss can lie far higher. Over 8 eV ε₁ often grazes zero, so the plasmon can be many eV wide, and another zero could have counted. Its energy hasn't been tested against measurement."], "structure": {"cell": {"a": 8.76, "b": 4.292, "c": 7.796}, "sites": [["Sr", "2e", 0.25, 0, 0.4096], ["Mg", "2a", 0, 0, 0], ["Mg", "2f", 0.25, 0.5, 0.0317], ["Mg", "4j", 0.0753, 0.5, 0.7115], ["Ir", "2e", 0.25, 0, 0.8108]], "relaxed_in": "r²SCAN", "starting_structure": "a calculated one from the Alexandria database"}, "values": {"unscreened_plasma_energy_of_free_electrons_eV": 3.52, "least_unscreened_plasma_energy_over_polarisations_eV": 2.7, "polarisation_of_plasmon_and_onset": "along b", "lowest_plasmon_eV": 10.44, "interband_onset_eV": null, "reflectance_percent": {"450 nm": 53, "550 nm": 57, "633 nm": 64, "650 nm": 65}, "permittivity_at_633_nm": {"ε1": -8.4, "ε2": 11}, "dip_in_reflectance": {"wavelength_nm": 490, "reflectance_percent": 50}, "interband_ε2": {"0.5 eV": 103, "0.75 eV": 52, "1 eV": 31, "1.25 eV": 29, "1.5 eV": 18, "2 eV": 11, "3 eV": 8.4, "5 eV": 3.3}, "plasmonic_quality_−ε1/ε2_at_633_nm": 0.77, "colour_CIELAB": {"L*": 80, "a*": 5, "b*": 5, "C*": 7}, "sunlight_absorbed_by_an_opaque_piece_percent": 34, "daylight_through_a_10_nm_film_percent": 39, "width_of_hyperbolic_range_eV": 0.0, "absorption_of_a_small_sphere_in_water_um2_per_um3": {"400 to 700 nm": 26, "700 to 1350 nm": 5.2}, "mean_interband_ε2_from_800_to_2500_nm": 42}, "ground_state": {"method": "r²SCAN", "program": "dft", "energy_above_hull_meV_per_atom": 8, "magnetic_order": "none"}, "notes_on_the_results": {"notes": ["The free electrons' plasma energy is 3.52 eV (3.8 along a, 3.9 along b and 2.7 along c). The plasmon is given for light polarised along b, where the crystal conducts best. With the transitions between bands, the lowest plasmon lies at 10.44 eV, where that polarisation's ε₁ rises through zero and ε₂, with the free electrons' part, is 0.83.", "For light polarised along b, the ε₂ of the transitions between bands is already over 1 at 0.3 eV, the lowest energy that is looked at, so no onset is given. A clear window, in which it stays under 1 just above the plasmon, is looked for only where the plasmon lies under 5 eV.", "At 633 nm, depending on the polarisation, it reflects 61% along a, 66% along b and 65% along c, a contrast of 4 points by the unrounded values.", "The absorption of a small sphere of it in water has no strong, clear peak between 0.5 and 5 eV, but rises to 139 μm² per μm³ by 5 eV. The sphere's plasmon needs ε₁ near −3.5 and a small ε₂.", "From 0.3 eV, the lowest energy that is looked at, to 0.44 eV, ε₁ is negative for one polarisation and positive for another. But to count as hyperbolic it has to be larger in size than ε₂ in both, and no such range is 0.05 eV wide. Within that stretch it comes nearest at 0.33 eV, where ε is −70 + 162i along a, −75 + 138i along b and 26 + 134i along c."]}, "run_times": {"this_property": ["r²SCAN single point with independent-particle optics (12 atoms, 216 k-points, 102 empty bands, k·p interpolation between the k-points): 39 min on 4 vCPUs (AMD EPYC)."]}}